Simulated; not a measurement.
{"formula": "MgCr2(PO4)2", "space_group": "P-1", "property": "magnetic ground state among collinear orders", "method": {"name": "r²SCAN+U (U = 1 eV on Cr)", "program": "dft", "known_error": "On oxides and halides with a U in our tests, it told rightly whether a magnet has a net moment or is an antiferromagnet in 158 of 184, missed measured ordered moments by 0.3 μB on average, and gave an order to 10 of 11 that really have none. Its competing phases and elements may have used any of our builds. Put on one zero, their energies agreed within 0.13 meV per atom in nine of ten, but about one magnetic run in fifty ended in another state."}, "notes": ["The moments are spins alone, and a site's is that within a sphere whose radius is about 0.4 of its atom's shortest bond.", "A label such as Cr1 counts that element's sites, in the structure's order.", "In our tests on oxides, the gap in r²SCAN with a U missed measured ones by 0.5 eV on average, and was about as often too wide as too narrow.", "With a U, an order of the d orbitals can distort a crystal far more than it really does."], "caution": "Some of these results are doubtful; see the notes after them.", "values": {"magnetic_order": "antiferromagnetic", "kind_of_order_is_decided_in_this_method": true, "net_moment_μB_per_formula_unit": 0.0, "site_moments_μB": {"Cr1": [3.1, -3.1], "Cr2": [3.09, -3.09], "Cr3": [3.02, -3.02], "Cr5": [3.08, -3.08], "Cr4": [3.04, -3.04]}, "list_of_orders_from_another_structure_or_filling": [{"order": "the ground state's order (spins opposed in all of the Cr–Cr pairs at 3.05 Å, none at 3.42 Å and half at 4.74 Å)", "energy_meV_per_magnetic_atom": -39}, {"order": "spins opposed in all of the Cr–Cr pairs at 3.05 Å, 1/4 at 3.42 Å and all at 4.74 Å", "energy_meV_per_magnetic_atom": -38}, {"order": "spins opposed in all of the Cr–Cr pairs at 3.05 Å, 1/4 at 3.42 Å and none at 4.74 Å", "energy_meV_per_magnetic_atom": -38}, {"order": "spins opposed in all of the Cr–Cr pairs at 3.05 Å, all at 3.42 Å and all at 4.74 Å", "energy_meV_per_magnetic_atom": -37}, {"order": "parallel spins", "energy_meV_per_magnetic_atom": 0}]}, "structure": {"cell": {"a": 5.015, "b": 9.02, "c": 13.887, "alpha": 91.07, "beta": 97.38, "gamma": 104.66}, "sites": [["Mg", "2i", 0.163, 0.3273, 0.1209], ["Mg", "2i", 0.2533, 0.8354, 0.6168], ["Cr", "1a", 0, 0, 0], ["Cr", "1g", 0, 0.5, 0.5], ["Cr", "2i", 0.3576, 0.7292, 0.2328], ["Cr", "2i", 0.3662, 0.7339, 0.0289], ["Cr", "2i", 0.3957, 0.2311, 0.5348], ["P", "2i", 0.1333, 0.9284, 0.3886], ["P", "2i", 0.2345, 0.4284, 0.8844], ["P", "2i", 0.377, 0.4267, 0.356], ["P", "2i", 0.4218, 0.9296, 0.8556], ["O", "2i", 0.0641, 0.3845, 0.7872], ["O", "2i", 0.1057, 0.368, 0.4018], ["O", "2i", 0.1565, 0.3203, 0.9675], ["O", "2i", 0.1637, 0.8104, 0.4655], ["O", "2i", 0.1693, 0.0559, 0.6148], ["O", "2i", 0.2102, 0.8842, 0.2924], ["O", "2i", 0.2119, 0.5907, 0.9142], ["O", "2i", 0.2183, 0.8771, 0.935], ["O", "2i", 0.2839, 0.8523, 0.7601], ["O", "2i", 0.3113, 0.1181, 0.1033], ["O", "2i", 0.3366, 0.0876, 0.4191], ["O", "2i", 0.3431, 0.3524, 0.2565], ["O", "2i", 0.3934, 0.6171, 0.5698], ["O", "2i", 0.4498, 0.5702, 0.1228], ["O", "2i", 0.456, 0.6043, 0.3558], ["O", "2i", 0.4774, 0.1064, 0.8606]], "relaxed_in": "r²SCAN+U (U = 1 eV on Cr)", "starting_structure": "a calculated one from the Materials Project"}, "ground_state": {"method": "r²SCAN+U", "program": "dft", "energy_above_hull_meV_per_atom": 81}, "notes_on_the_results": {"notes": ["By their coarse meshes of k-points, the list's energies can be several meV off.", "The runs in the list of orders had another structure, spin state or filling of the orbitals than the ground state, so their energies don't measure the coupling of its spins.", "The crystal's relaxation began in space group C2/c with 52 atoms in the primitive cell, and didn't keep that symmetry.", "Spins are opposed in all of the Cr3–Cr4 pairs at 2.84 Å and in all of the Cr3–Cr5 pairs at 3.28 Å. The pairs that O bridges at over 140° are Cr–O–Cr at 5.01 Å (158°), all opposed.", "This is the lowest state found from 57 collinear starts. The list's distances and energies, per Cr, are from rougher runs with fewer k-points, on one structure from earlier in the search, far from the final one. With the two compared states relaxed and with the full k-points, this state lies 34 meV per Cr below parallel spins. The list leaves out further states, from −36 up.", "Parallel spins gain 20 meV per Cr by a distortion that changes the crystal's symmetry, to which an opposed order led, and the comparison allows for that.", "The electrons with a U may settle in several states, and this is the lowest that a search found in this cell. The orbitals with a U have less symmetry than the starting structure, and the atoms were free to follow."]}}